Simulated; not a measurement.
{"formula": "BaSr11Al4O16F4", "space_group": "P422", "property": "effective masses", "method": {"name": "r²SCAN without spin–orbit coupling or phonons, as the bare bands' conductivity masses, averaged over each edge's carriers at 300 K", "program": "The DFT code and BoltzTraP2 26.3.1", "known_error": "In our tests against HSE06 with spin–orbit coupling, r²SCAN's mean masses were 8% off for the electrons of 12 semiconductors and 13% off for the holes of nine, which were mostly too light."}, "notes": ["A carrier's mass is the harmonic mean over directions.", "The distance to the next band is the least at one k-point, among the states within 0.1 eV of the edge.", "The calculated cell is nearly 2 copies of a smaller one. That folds the bands, so the next band can be the same one, brought from another wavevector.", "The remaining notes are on the crystal's structure and ground state.", "The gap in r²SCAN is typically 20 to 30% too narrow, by our tests."], "values": {"electron_mass_mₑ": 0.43, "electron_masses_by_direction_mₑ": {"in the ab plane": 0.43, "along c": 0.42}, "electron_density_of_states_mass_mₑ": 0.42, "effective_density_of_conduction_states_at_300_K_per_cm3": 6.9e+18, "distance_to_the_next_conduction_band_eV": 0.46, "hole_mass_mₑ": 2.2, "hole_masses_by_direction_mₑ": {"in the ab plane": 2.8, "along c": 1.6}, "hole_density_of_states_mass_mₑ": 4.0, "effective_density_of_valence_states_at_300_K_per_cm3": 2e+20, "distance_to_the_next_valence_band_eV": 0.0}, "structure": {"cell": {"a": 6.794, "c": 11.163}, "sites": [["Ba", "1a", 0, 0, 0], ["Sr", "1b", 0, 0, 0.5], ["Sr", "1c", 0.5, 0.5, 0], ["Sr", "1d", 0.5, 0.5, 0.5], ["Sr", "8p", 0.1689, 0.3327, 0.2513], ["Al", "2e", 0.5, 0, 0], ["Al", "2f", 0.5, 0, 0.5], ["O", "8p", 0.1423, 0.3586, 0.6015], ["O", "8p", 0.1447, 0.3625, 0.8972], ["F", "2g", 0, 0, 0.2566], ["F", "2h", 0.5, 0.5, 0.2535]], "relaxed_in": "r²SCAN", "starting_structure": "a calculated one from the Materials Project"}, "ground_state": {"method": "r²SCAN", "program": "dft", "energy_above_hull_meV_per_atom": 1, "magnetic_order": "none"}, "run_times": {"this_property": ["r²SCAN single point with band energies, 6 runs (36 atoms, 16 k-points): from 14 s (bands at 18 k-points) to 2.9 min (bands at 320 k-points) on 16 vCPUs (AMD EPYC), summing to 7.7 min.", "BoltzTraP2, band interpolation and Boltzmann transport (36 atoms, 7 bands, 353 irreducible k-points): 6 s on 4 vCPUs (AMD EPYC).", "Together these used 2.1 vCPU-hours."]}}